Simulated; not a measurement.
{"formula": "CoCl2", "space_group": "R-3m", "property": "electric field gradients and quadrupole couplings", "method": {"name": "r²SCAN+U+rVV10 (U = 2.3 eV on Co)", "program": "dft", "known_error": "In our tests on 74 crystals, none a known magnet or with a U, 83 quadrupole couplings lay typically 10% from the measured ones, but small ones can be far off, and in four salts with nearly degenerate d orbitals Fe's Mössbauer splittings were mostly 1.6 to 3 times too large."}, "notes": ["The gradients are for atoms at rest. Vzz is the tensor's principal value of largest size. A coupling is the size of eQVzz/h, for the isotope's tabulated quadrupole moment Q (Stone, IAEA, INDC(NDS)-0833, 2021).", "The gradients are those of the magnetic state, whose order, uneven filling of the orbitals or slight distortion can give a site a gradient or an asymmetry that the structure's symmetry forbids. Where it makes a site's atoms differ, the largest is given. An NQR line leaves out the hyperfine field of that order, which would split it.", "The remaining notes are on the crystal's structure and ground state.", "In our tests on five chlorides and bromides, the gap in r²SCAN with a U was up to 1.5 eV too narrow.", "r²SCAN+U+rVV10 can choose the wrong magnetic order, or give one to a crystal that really has none."], "caution": "The crystal's structure or ground state is in some doubt; see the notes after the results.", "structure": {"cell": {"a": 3.555, "c": 17.174}, "sites": [["Co", "3a", 0, 0, 0], ["Cl", "6c", 0, 0, 0.2559]], "relaxed_in": "r²SCAN+U+rVV10 (U = 2.3 eV on Co)", "starting_structure": "a measured one from the Crystallography Open Database"}, "values": {"sites": {"Co": {"Vzz_1e21_V_per_m2": 9.12, "asymmetry": 0.0, "isotope": "59Co", "quadrupole_coupling_size_MHz": 92.6, "highest_NQR_line_MHz": 19.8}, "Cl": {"Vzz_1e21_V_per_m2": -2.33, "asymmetry": 0.0, "Vzz_axis": "along c", "isotope": "35Cl", "quadrupole_coupling_size_MHz": 4.6, "highest_NQR_line_MHz": 2.3}}}, "ground_state": {"method": "r²SCAN+U+rVV10", "program": "dft", "energy_above_hull_meV_per_atom": 0, "magnetic_order": "antiferromagnetic"}, "notes_on_the_results": {"notes": ["By Löwdin's projections, Cl's p orbital along the axis of Vzz holds 1.88 electrons, and the two across it 1.85 each on average. These counts move charge from anions to cations, so they compare only between sites with like neighbours, and to about 0.03 electron. In our tests an imbalance of under 0.2 electron followed the gradient poorly.", "The remaining notes are on the crystal's structure and ground state.", "The electrons with a U may settle in several states, and this is the lowest that a search found in this cell."]}, "run_times": {"this_property": ["r²SCAN+U+rVV10 single point with electric field gradients (6 atoms, 392 k-points, spin-polarised): 15 s on 4 vCPUs (AMD EPYC).", "r²SCAN+U+rVV10 single point (6 atoms, 392 k-points, spin-polarised): 20 s on 4 vCPUs (AMD EPYC).", "Together these used 2.3 vCPU-minutes."]}}